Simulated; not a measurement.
{"formula": "AlP3O9", "space_group": "P2_1/c", "property": "Bader charges", "method": {"name": "r²SCAN, with Bader's analysis of the density", "program": "our DFT code", "known_error": "In our tests on over 100 crystals, our DFT code's and VASP's mean charges of an element differed by 0.01 e in the median, and by about 0.3 e at most, in perchlorates, where our DFT code's match a calculation with all the electrons."}, "notes": ["A Bader charge is not an oxidation state: in a salt it's usually smaller, and in an alloy it also counts how the atoms share the space.", "Our own script averages the atoms' charges, and gives any maximum of the density on a bond between two like atoms of a non-metal or metalloid to those atoms.", "The remaining notes are on the crystal's structure and ground state.", "The gap in r²SCAN is typically 20 to 30% too narrow, by our tests."], "values": {"mean_charges_e": {"Al": 2.64, "P": 3.9, "O": -1.59}, "mean_basin_volumes_Å3": {"Al": 3.1, "P": 2.8, "O": 16.2}}, "structure": {"cell": {"a": 6.108, "b": 15.115, "c": 8.218, "beta": 105.13}, "sites": [["Al", "4e", 0.1149, 0.1381, 0.3768], ["P", "4e", 0.1451, 0.0443, 0.718], ["P", "4e", 0.2013, 0.1627, 0.017], ["P", "4e", 0.4154, 0.6128, 0.2096], ["O", "4e", 0.0548, 0.0151, 0.3395], ["O", "4e", 0.0655, 0.1542, 0.142], ["O", "4e", 0.1497, 0.0764, 0.9024], ["O", "4e", 0.1652, 0.1216, 0.6111], ["O", "4e", 0.1746, 0.2416, 0.9076], ["O", "4e", 0.1945, 0.6581, 0.1447], ["O", "4e", 0.3743, 0.5121, 0.2536], ["O", "4e", 0.4226, 0.1148, 0.3972], ["O", "4e", 0.4656, 0.1523, 0.1084]], "relaxed_in": "r²SCAN", "starting_structure": "a measured one from the Crystallography Open Database"}, "ground_state": {"method": "r²SCAN", "program": "our DFT code", "energy_above_hull_meV_per_atom": 0, "magnetic_order": "none"}, "notes_on_the_results": {"notes": ["The basins leave out 14% of the cell, where the density is under 0.001 electrons per bohr³."]}, "run_times": {"this_property": ["Our DFT code, r²SCAN single point with Bader charges (52 atoms, 60 k-points): 41 s on 16 vCPUs (AMD EPYC)."]}}